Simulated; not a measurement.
{"formula": "Mg2CdSeS2", "space_group": "Cmc2_1", "property": "surface energy and band edges", "of": {"face": "(3 1 0)", "termination": "MgCdSeS, with MgS at 0.15 Å beneath it as cut"}, "method": {"name": "r²SCAN+rVV10 on a slab, with HSE06 for the band edges that are marked so", "program": "dft", "known_error": "In our tests on ten faces, ionisation energies were on average 0.4 eV off in HSE06 and 0.8 in r²SCAN, and up to 1.1 and 1.7 too low (MgO), and seven faces' affinities 0.3 and 0.4 eV off on average, and up to 0.9 and 1.2; the surface energy is untested."}, "notes": ["The band edges are the crystal's own, and leave out the face's states in the gap.", "The cut breaks 2.4 Cd–S (2.55 Å), 2.4 Mg–S (2.44 Å) and 2.4 Mg–Se (2.56 Å) bonds per nm², for the two new faces together.", "The slab is bare and stoichiometric. A learned potential (PET-OMat) chose its cut and starting positions, from which r²SCAN+rVV10 relaxed it, with its middle held. A reconstruction may have been missed.", "The remaining notes are on the crystal's structure and ground state.", "The gap in r²SCAN+rVV10 is typically 20 to 30% too narrow, by our tests."], "values": {"surface_energy_J_per_m2": 0.62, "ionisation_energy_eV": 6.67, "electron_affinity_eV": 3.73, "ionisation_energy_hse06_eV": 7.01, "electron_affinity_hse06_eV": 3.57, "gap_at_face_eV": 2.62, "filled_surface_states_above_valence_top_eV": 0.31, "tensile_surface_stress_averaged_over_directions_N_per_m": -0.1, "outer_atoms_move_out_from_slab_middle_A": {"Se": 0.23, "Cd": -0.55, "S": 0.1, "Mg": -0.49}}, "structure": {"cell": {"a": 12.379, "b": 7.112, "c": 6.644}, "sites": [["Mg", "8b", 0.1739, 0.1601, 0], ["Cd", "4a", 0, 0.3201, 0.4829], ["Se", "4a", 0, 0.3205, 0.8823], ["S", "8b", 0.1735, 0.1604, 0.3684]], "relaxed_in": "r²SCAN+rVV10", "starting_structure": "a calculated one from the Alexandria database", "slab": {"atoms": 60, "thickness_A": 17.8, "surface_cell": {"a": 6.64, "b": 12.33, "gamma": 90.0}}}, "ground_state": {"method": "r²SCAN+rVV10", "program": "dft", "energy_above_hull_meV_per_atom": 59, "magnetic_order": "none"}, "run_times": {"this_property": ["The learned potential PET-OMat, first guess at the structure, which DFT may not use (12 atoms): 13 s on 4 vCPUs (Intel Xeon).", "The learned potential PET-OMat, screening and relaxations of candidate slabs, 3 runs (at most 128 atoms): from 38 s (1 face) to 5.2 min (12 faces) on 16 vCPUs (AMD EPYC), summing to 6.8 min.", "r²SCAN+rVV10 single point, 4 runs (cell with vacuum): from 16 s (36 atoms, 12 k-points) to 67 s (60 atoms, 8 k-points) on 16 vCPUs, summing to 2.4 min.", "r²SCAN+rVV10 single point, 9 runs: from 9 s (12 atoms, 48 k-points) to 50 s (36 atoms, 8 k-points, cell with vacuum) on 4 vCPUs, summing to 4.1 min.", "r²SCAN+rVV10 relaxation in a fixed cell, 3 runs (cell with vacuum): from 39 s (24 atoms, 9 k-points, 4 steps) to 6.3 min (36 atoms, 6 k-points, 5 steps) on 4 vCPUs (AMD EPYC), summing to 7.7 min.", "r²SCAN+rVV10 relaxation in a fixed cell, 3 runs (cell with vacuum): from 35 s (36 atoms, 9 k-points, 4 steps) to 76 s (60 atoms, 6 k-points, 6 steps) on 16 vCPUs (Intel Xeon), summing to 2.5 min.", "r²SCAN+rVV10 single point with band energies, 3 runs (cell with vacuum): from 47 s (36 atoms, 12 k-points, bands at 16 k-points) to 1.8 min (60 atoms, 8 k-points, bands at 14 k-points) on 16 vCPUs (Intel Xeon), summing to 3.6 min.", "r²SCAN+rVV10 single point with band energies, 2 runs (12 atoms, 36 k-points, bands at 1 k-point): 18 to 19 s each on 4 vCPUs (Intel Xeon).", "HSE06 single point with band energies (12 atoms, 36 k-points, bands at 1 k-point): 30 s on 16 vCPUs (Intel Xeon).", "HSE06 single point, 3 runs (cell with vacuum): from 40 s (24 atoms, 4 k-points) to 49 s (36 atoms, 2 k-points) on 16 vCPUs (Intel Xeon), summing to 2.2 min.", "Together these used 5.7 vCPU-hours.", "These runs were for 3 cuts of its faces together."]}}